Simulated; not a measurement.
{"formula": "ZnSnN2", "space_group": "Pna2_1", "property": "refractive index and optical absorption", "method": {"name": "r²SCAN by independent particles, moved to HSE06's gap, without excitons, local fields, phonons or spin–orbit coupling", "program": "dft", "known_error": "In our tests on 54 crystals with direct gaps over 1.2 eV, it missed the refractive index measured below the gap by 3% on average, while Abbe numbers were about a quarter too high, and absorption near the edge was often only half the measured."}, "notes": ["The onsets share the error of HSE06's gap. In our tests on 150 semiconductors to which it gave 1 to 4 eV, HSE06 missed the measured gap by 0.3 eV on average, and was up to about 1 eV too narrow in ionic ones."], "caution": "Some of these results are doubtful; see the notes after them.", "values": {"refractive_index_at_long_wavelengths": 2.53, "electronic_permittivity": 6.41, "refractive_index_at_589_nm": 2.61, "refractive_index_at_589_nm_by_polarisation": {"along a": 2.59, "along b": 2.57, "along c": 2.65}, "birefringence_at_long_wavelengths": 0.033, "birefringence_at_589_nm": 0.082, "abbe_number": null, "onset_of_direct_absorption_at_1_per_μm_eV": 1.38, "onset_above_band_gap_eV": 0.04, "onset_of_direct_absorption_at_10_per_μm_eV": 2.43, "direct_absorption_at_589_nm_per_μm": 8.4, "efficiency_of_an_ideal_solar_cell_0.5_μm_thick_by_direct_absorption_percent": 32.3}, "structure": {"cell": {"a": 5.847, "b": 6.733, "c": 5.474}, "sites": [["Zn", "4a", 0.0827, 0.125, 0], ["Sn", "4a", 0.088, 0.6249, 0.0004], ["N", "4a", 0.08, 0.1243, 0.3749], ["N", "4a", 0.0825, 0.6256, 0.3795]], "relaxed_in": "r²SCAN", "starting_structure": "a calculated one from the Materials Project"}, "ground_state": {"method": "r²SCAN", "program": "dft", "energy_above_hull_meV_per_atom": 0, "magnetic_order": "none"}, "notes_on_the_results": {"notes": ["Every transition is moved up by 0.81 eV, which makes the least direct gap 1.34 eV, as in HSE06. That is also its band gap.", "The transition across r²SCAN's least direct gap, at Γ, is allowed: its Kane energy 2|p|²/m is 2.44 eV, as a mean over polarisations (0.00 along a, 7.3 along b and 0.00 along c). Another strong transition lies only 0.06 eV higher, and isn't counted.", "The polarisations' onsets lie close together: their spread, from where one reaches 1 per μm to where all do, is 0.07 eV.", "Up to 8 eV, the mean ε₂, smoothed, has peaks of 5.7 at 5.7 eV and 5.5 at 7.4 eV.", "Light of 589 nm lies above the direct gap, so the index there is the real part of a complex one, which we haven't tested and which can change fast with the wavelength. The mean index doesn't rise from 656 nm to 486, where it is 2.66 and 2.53, so it has no Abbe number.", "Sunlight (AM1.5G) offers 35.1 mA/cm² above the band gap of 1.34 eV, of which a film 500 nm thick on a mirror, with no reflection at its front, absorbs 33.7. With only the radiative loss of a perfect absorber with that gap, a film's efficiency would be 32.3%. That is as uncertain as the absorption near the edge.", "The shift exceeds the gap that it corrects, so the strength of the absorption near the edge is uncertain.", "The remaining notes are on the crystal's structure and ground state.", "At its size, the gap in r²SCAN is typically 20 to 40% too narrow, by our tests, and can be under half the real one."]}, "run_times": {"this_property": ["HSE06 single point with band energies (16 atoms, 90 k-points, bands at 3 k-points): 32 s on 16 vCPUs (AMD EPYC).", "r²SCAN single point with independent-particle optics, 2 runs (16 atoms, 150 k-points): 41 s (1 k-point for the optics, 21 empty bands) and 12 min (48 empty bands) on 4 vCPUs (AMD EPYC).", "Together these used 61 vCPU-minutes."]}}